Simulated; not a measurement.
{"formula": "La2Si2O7", "space_group": "P2_1/c", "property": "orbital make-up of the electronic states", "method": {"name": "r²SCAN, with Löwdin's projections of the states", "program": "our DFT code", "known_error": "In our tests on 61 crystals, our DFT code and VASP agreed within 0.05 eV on a centre and 1 point on a share nine times in ten, but another choice of orbitals often changes a share by 10 to 60% of itself, and typically moves a centre by 0.1 eV, or by 0.3 for an early metal's d and 0.7 for a metal's p."}, "notes": ["Our DFT code projects the states on free atoms' orbitals, made orthogonal by Löwdin's method, and our own script averages over energy, so counts and shares are approximate.", "A shell's centre is the mean energy of the middle 80% of its filled states, over all its element's atoms, and its marks are the means around their 10% and 90% points. Its count includes its share of the bonds, so a formally empty shell has one too.", "What a shell has below the lowest energy that is counted, as in the 2s bands of N, O and F, is left out, so its count can be short.", "Energies are from the valence-band top, and states are counted down to −12 eV. A shell may have gaps between its marks, so its centre is a mean and needn't be a level. Weight in a distant band can pull a mark far out, and the centre too.", "The shares of the highest filled and the lowest empty state are means over any states that are degenerate with them. Those within 0.3 eV can differ, since a flatter band nearby can outweigh that state.", "The rest of the states lies in shells that aren't named, such as most elements' outer s, or in no orbital, as between the atoms. Most metals' empty p shells aren't projected on, so their neighbours' counts and shares take in part of that weight.", "The d shell of La is wide enough to take in part of the neighbours' states, so its weight in the filled states can be too high.", "The f shell of La is empty in the free atom, so its count is mixed in from other states, and its weight in the filled states depends much on the projection.", "r²SCAN puts the empty f levels of La too low, so their share of the lowest empty states can be too high.", "The remaining notes are on the crystal's structure and ground state.", "The gap in r²SCAN is typically 20 to 30% too narrow, by our tests."], "caution": "The crystal's structure or ground state is in some doubt; see the notes after the results.", "structure": {"cell": {"a": 5.444, "b": 8.795, "c": 14.23, "beta": 112.08}, "sites": [["La", "4e", 0.0202, 0.1889, 0.2673], ["La", "4e", 0.346, 0.1097, 0.5891], ["Si", "4e", 0.2944, 0.743, 0.028], ["Si", "4e", 0.4114, 0.5095, 0.6796], ["O", "4e", 0.0754, 0.6529, 0.0599], ["O", "4e", 0.2276, 0.7339, 0.9077], ["O", "4e", 0.2462, 0.5856, 0.7417], ["O", "4e", 0.2738, 0.0351, 0.7538], ["O", "4e", 0.3346, 0.1683, 0.1735], ["O", "4e", 0.3314, 0.5821, 0.5669], ["O", "4e", 0.4294, 0.1445, 0.4209]], "relaxed_in": "r²SCAN", "starting_structure": "a calculated one from the Materials Project"}, "values": {"filled_shells": {"La 5d": {"electrons_per_atom": 1.1, "centre_eV": -2.33, "lower_mark_eV": -4.3, "upper_mark_eV": -0.7}, "La 4f": {"electrons_per_atom": 0.2, "centre_eV": -1.36, "lower_mark_eV": -3.7, "upper_mark_eV": -0.3}, "Si 3p": {"electrons_per_atom": 0.9, "centre_eV": -3.55, "lower_mark_eV": -5.3, "upper_mark_eV": -1.9}, "O 2p": {"electrons_per_atom": 5.0, "centre_eV": -1.9, "lower_mark_eV": -4.5, "upper_mark_eV": -0.3}}, "shares_within_0.3_eV_of_the_valence_band_top_percent": {"O 2p": 94, "La 5d": 2, "La 4f": 2, "the rest": 2}, "shares_within_0.3_eV_of_the_conduction_band_bottom_percent": {"La 4f": 93, "La 5d": 5, "O 2p": 1, "the rest": 1}, "shares_of_the_highest_filled_state_percent": {"O 2p": 94, "La 4f": 2, "La 5d": 2, "the rest": 2}, "shares_of_the_lowest_empty_state_percent": {"La 4f": 73, "La 5d": 21, "O 2p": 3, "Si 3p": 1, "the rest": 2}}, "ground_state": {"method": "r²SCAN", "program": "our DFT code", "energy_above_hull_meV_per_atom": 5, "magnetic_order": "none"}, "notes_on_the_results": {"notes": ["The remaining notes are on the crystal's structure and ground state.", "The crystal lies 5 meV per atom above another structure of this formula, in space group P4_1."]}, "run_times": {"this_property": ["Our DFT code, r²SCAN single point with density of states (44 atoms, 45 k-points, 350-point k-mesh for the density of states): 1.7 min on 16 vCPUs (AMD EPYC)."]}}